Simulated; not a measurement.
{"formula": "ZnSiP2", "space_group": "I-42d", "property": "the elastic constants, and the bulk, shear and Young's moduli", "method": {"name": "small strains, starting from the crystal as relaxed in rVV10", "program": "VASP 6.6.1", "run_in": "rVV10", "as_run": ["VASP strained the relaxed crystal, in rVV10."], "in_general": "The cell is strained slightly along each independent direction, its atoms are relaxed, and the elastic constants are read from the stresses, in the ground state's own method and magnetic order. The moduli are Hill's means for a dense polycrystal at 0 K. They say how a perfect crystal gives at first, and nothing of when it yields or breaks. Our DFT code, VASP or ABINIT gives the forces and stresses, and our own scripts fit the constants to them. Outside our DFT code they also relax the atoms, and they correct VASP's stress for its cutoff."}, "notes": ["VASP strained the relaxed crystal, in rVV10."], "structure": {"cell": {"a": 5.437, "c": 10.576}, "sites": [["Zn", "4a", 0, 0, 0], ["Si", "4b", 0, 0, 0.5], ["P", "8d", 0.2675, 0.25, 0.125]], "relaxed_in": "rVV10", "starting_structure": "a calculated one from the Open Quantum Materials Database"}, "values": {"bulk_modulus_in_GPa": 83, "shear_modulus_in_GPa": 54, "Young's_modulus_in_GPa": 133}, "notes_on_the_results": {"notes": ["Elastic constants in GPa (atoms relaxed under strains of about 1%, x along a and y in the plane of a and b): C₁₁ = 133, C₁₂ = 54.6, C₁₃ = 59.8, C₃₃ = 132, C₄₄ = 70.5, C₆₆ = 67.9.", "A polycrystal, by Hill's mean: bulk modulus 82.8 GPa, shear modulus 54.1 GPa, Young's modulus 133 GPa, Poisson's ratio 0.23."]}, "run_times": {"this_calculation": ["The learned potential PET-OMat, finite-difference Hessian to precondition DFT's relaxation, 4 runs (8 atoms): 11 to 14 s each on 4 vCPUs (AMD EPYC), summing to 49 s.", "VASP, rVV10 relaxation in a fixed cell for the elastic constants, 4 runs (8 atoms, 147 k-points, 2 steps): 53 s to 2.0 min each on 16 vCPUs, summing to 5.8 min.", "Together these used 96 vCPU-minutes."]}}